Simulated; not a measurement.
{"formula": "Y2ScIn3Se6", "space_group": "C2/m", "property": "dielectric response", "method": {"name": "r²SCAN perturbation theory for the field, and r²SCAN+rVV10 finite displacements for the vibrations, at 0 K", "program": "dft"}, "notes": ["In our tests on crystals that have gaps under 1.5 eV and no Pb or Bi, the electronic permittivity was up to 40% off.", "The indices and the reflectance, at normal incidence, hold well below the gap and above the vibrations, and the polarisability is by Clausius and Mossotti's relation. A single permittivity is a mean over directions, and the single index and the reflectance follow from the mean electronic permittivity. The principal indices are listed lowest first, and the birefringence is their spread.", "Tensors have x along a and y in the plane of a and b, and a Born tensor is that of the atom at its site's listed position, with a row for each direction of the field. An element's sites are numbered in the structure's order.", "The listed frequencies are harmonic, at Γ and transverse, with each degenerate set given once. Stability away from Γ wasn't calculated."], "caution": "Some of these results are doubtful; see the notes after them.", "values": {"static_permittivity": 33.7, "electronic_permittivity": 9.28, "ionic_permittivity": 24.4, "refractive_index": 3.05, "principal_refractive_indices": [2.949, 2.95, 3.231], "birefringence": 0.282, "reflectance_below_the_gap": 0.256, "electronic_polarisability_Å3_per_formula_unit": 56.8, "static_permittivity_tensor": [[27.7, 0, -0.2], [0, 27.1, 0], [-0.2, 0, 46.2]], "electronic_permittivity_tensor": [[8.7, 0, 0.01], [0, 8.7, 0], [0.01, 0, 10.4]], "born_charges_e": [{"site": "Y", "mean": 3.67, "tensor": [[4.18, 0, 0], [0, 4.15, 0], [0.01, 0, 2.69]]}, {"site": "Sc", "mean": 3.9, "tensor": [[4.09, 0, 0], [0, 4.16, 0], [0.03, 0, 3.44]]}, {"site": "In1", "mean": 2.57, "tensor": [[1.98, 0, 0.16], [0, 2.0, 0], [0.14, 0, 3.73]]}, {"site": "In2", "mean": 2.56, "tensor": [[1.99, 0, -0.07], [0, 1.97, 0], [-0.07, 0, 3.73]]}, {"site": "Se1", "mean": -3.15, "tensor": [[-3.16, 0, 0.07], [0, -2.96, 0], [0.15, 0, -3.34]]}, {"site": "Se2", "mean": -3.16, "tensor": [[-3.02, -0.06, -0.04], [-0.11, -3.12, -0.06], [-0.09, -0.16, -3.33]]}], "infrared_active_frequencies_cm-1": [26, 47, 47, 58, 59, 67, 94, 118, 120, 130, 136, 158, 158, 159, 161, 200, 207, 231], "permittivity_that_each_adds": [0.12, 3.2, 3.19, 0.8, 0.08, 10.5, 0.04, 0.43, 0.38, 0.07, 0.09, 0.15, 0.77, 1.94, 1.43, 0.25, 0.31, 0.6], "other_optical_frequencies_cm-1": [26, 58, 59, 77, 113, 115, 120, 122, 129, 131, 156, 156, 165, 183, 183], "highest_polar_longitudinal_frequency_cm-1": 256}, "structure": {"cell": {"a": 7, "b": 12.108, "c": 7.991, "beta": 106.92}, "sites": [["Y", "4g", 0, 0.3336, 0], ["Sc", "2a", 0, 0, 0], ["In", "2d", 0, 0.5, 0.5], ["In", "4h", 0, 0.1699, 0.5], ["Se", "4i", 0.251, 0, 0.7898], ["Se", "8j", 0.2286, 0.1601, 0.2053]], "relaxed_in": "r²SCAN+rVV10", "starting_structure": "a calculated one from the Alexandria database"}, "ground_state": {"method": "r²SCAN+rVV10", "program": "dft", "energy_above_hull_meV_per_atom": 39, "magnetic_order": "none"}, "notes_on_the_results": {"notes": ["The least direct gap is only 1.10 eV in r²SCAN+rVV10, whose gaps are usually too narrow, so the electronic permittivity and the figures that grow with it may be too large. In our tests r²SCAN's ε∞ was 7% above measurement in GaAs, but 29% in Cu₂O, whose band edge has d states.", "Of the 24.4 that the ions add to the mean permittivity, 10.5 comes from the vibration at 67 cm⁻¹ (kinetic energy 60% In and 39% Se), 3.20 from that at 47 cm⁻¹ (67% In and 21% Se) and 3.19 from that at 47 cm⁻¹ (67% In and 21% Se). The lowest vibration that adds 0.1 or more is at 26 cm⁻¹ (100% In), and adds 0.12. The polar vibrations' mean frequency, weighted by what each adds and taken over inverse squares, is 64 cm⁻¹.", "The lowest optical vibration's kinetic energy is 100% In, and the highest one's 53% Sc, 29% Y and 14% Se.", "The structure's symmetry forbids piezoelectricity.", "The remaining notes are on the crystal's structure and ground state.", "At its size, the gap in r²SCAN+rVV10 is typically 20 to 40% too narrow, by our tests, and can be under half the real one."], "on_the_method": {"known_error": "In our tests against measurements, in r²SCAN, electronic permittivities over 5, in transition metals' compounds, were typically 16% too high (12 crystals), and static ones from 20 to 40 were 16% off (20, mostly measured at room temperature)."}}, "run_times": {"this_property": ["r²SCAN+rVV10 finite-difference Γ-point phonons with their ground state (12 atoms, 84 k-points): 3.0 min on 16 vCPUs (Intel Xeon).", "r²SCAN DFPT permittivity and Born charges with their ground state (12 atoms, 84 k-points, 288-point k-mesh for the density and further k-points of its own for the field's response): 3.8 min on 16 vCPUs (Intel Xeon).", "Together these used 1.8 vCPU-hours."]}}